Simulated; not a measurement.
{"formula": "C4H7LiO2", "space_group": "P2_1/c", "property": "spin–orbit splittings at the band edges", "method": {"name": "r²SCAN with spin–orbit coupling", "program": "dft", "known_error": "In our tests on 11 semiconductors with no atom heavier than tellurium, r²SCAN's split-off energies were typically 5% under the measured ones (in Carrier and Wei, arXiv:cond-mat/0403409), while its gaps are usually too narrow, and its spin splittings have had only one test against measurement (Sakano et al., arXiv:1205.3005)."}, "notes": ["The bands, and so the gap, were made self-consistent with spin–orbit coupling, with no atom moved.", "The crystal has an inversion, which with time reversal keeps every level twofold, so no band's spins are split.", "Coordinates of k are in the reciprocal axes of the conventional cell.", "The remaining notes are on the crystal's structure and ground state.", "The gap in r²SCAN+rVV10 is typically 20 to 30% too narrow, by our tests."], "values": {"r²SCAN_gap_without_the_coupling_eV": 5.64, "r²SCAN_gap_with_the_coupling_eV": 5.64, "valence_top_at": "zone-boundary point k = (0.5, 0, 0)", "conduction_bottom_at": "Γ", "valence_spin_splitting_meV": 0, "valence_spin_splitting_coefficient_α_eV_Å": 0, "conduction_spin_splitting_meV": 0, "conduction_spin_splitting_coefficient_α_eV_Å": 0}, "structure": {"cell": {"a": 11.589, "b": 4.889, "c": 8.596, "beta": 93.14}, "sites": [["Li", "4e", 0.0013, 0.0983, 0.1442], ["H", "4e", 0.1632, 0.139, 0.3812], ["H", "4e", 0.2428, 0.2297, 0.5506], ["H", "4e", 0.272, 0.7019, 0.363], ["H", "4e", 0.3504, 0.7248, 0.038], ["H", "4e", 0.3537, 0.1225, 0.2408], ["H", "4e", 0.4304, 0.2017, 0.4178], ["H", "4e", 0.4667, 0.5934, 0.8126], ["C", "4e", 0.1207, 0.5891, 0.0781], ["C", "4e", 0.2097, 0.0528, 0.4847], ["C", "4e", 0.3075, 0.6301, 0.9348], ["C", "4e", 0.3947, 0.0332, 0.3466], ["O", "4e", 0.0714, 0.048, 0.6805], ["O", "4e", 0.0971, 0.6639, 0.5486]], "relaxed_in": "r²SCAN+rVV10", "starting_structure": "a measured one from the Crystallography Open Database"}, "ground_state": {"method": "r²SCAN+rVV10", "program": "dft", "energy_above_hull_meV_per_atom": 56, "magnetic_order": "none"}, "notes_on_the_results": {"notes": ["Without the coupling, neither edge is a threefold level that lies clear of the other bands, so no split-off energy is given.", "The remaining notes are on the crystal's structure and ground state.", "Its volume ends 5% smaller than in the measured structure from which it began. The calculation leaves out thermal and zero-point expansion."]}, "run_times": {"this_property": ["r²SCAN single point, 2 runs (56 atoms): 7 s (24 k-points) and 15 s (96 k-points) on 16 vCPUs (AMD EPYC).", "r²SCAN single point with band energies, 2 runs (56 atoms, 24 k-points): 9 s (bands at 22 k-points) and 20 s (bands at 73 k-points) on 16 vCPUs (AMD EPYC).", "r²SCAN+SOC single point with band energies (56 atoms, 24 k-points, with a search for the band edges over many further k-points): 26 s on 16 vCPUs (AMD EPYC).", "Together these used 21 vCPU-minutes."]}}